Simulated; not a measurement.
{"formula": "Ag2HgSnTe4", "space_group": "I-42m", "property": "electric field gradients and quadrupole couplings", "method": {"name": "r²SCAN+rVV10", "program": "dft", "known_error": "These runs use's own PAW data, which differ from the ground state's."}, "notes": ["The gradients are for atoms at rest. Vzz is the tensor's principal value of largest size. A coupling is the size of eQVzz/h, for the isotope's tabulated quadrupole moment Q (Stone, IAEA, INDC(NDS)-0833, 2021).", "Spin–orbit coupling is left out, which can move the gradients at and beside Hg, Sn and Te. In our tests it moved some heavy elements' by next to nothing, and Bi's in Bi₂Se₃ by over half.", "We haven't compared a gradient at Hg with measurement, so the known error doesn't cover it.", "The remaining notes are on the crystal's structure and ground state.", "r²SCAN+rVV10 puts Cu's and Ag's filled d levels too high, so such a compound's gap is typically 0.6 to 1.1 eV too narrow, and can close."], "caution": "Some of these results are doubtful; see the notes after them.", "structure": {"cell": {"a": 6.433, "c": 12.883}, "sites": [["Ag", "4d", 0, 0.5, 0.25], ["Hg", "2a", 0, 0, 0], ["Sn", "2b", 0, 0, 0.5], ["Te", "8i", 0.2457, 0.2457, 0.3706]], "relaxed_in": "r²SCAN+rVV10", "starting_structure": "a calculated one, made by putting other elements into a structure from the Materials Project or the Crystallography Open Database and relaxing it with the learned potential PET-OMat"}, "values": {"sites": {"Ag": {"Vzz_1e21_V_per_m2": -1.59, "asymmetry": 0.0}, "Hg": {"Vzz_1e21_V_per_m2": 4.11, "asymmetry": 0.0, "Vzz_axis": "along c", "isotope": "201Hg", "quadrupole_coupling_size_MHz": 38.5, "highest_NQR_line_MHz": 19.2}, "Sn": {"Vzz_1e21_V_per_m2": 0.11, "asymmetry": 0.0}, "Te": {"Vzz_1e21_V_per_m2": 39.3, "asymmetry": 0.72}}}, "ground_state": {"method": "r²SCAN+rVV10", "program": "dft", "energy_above_hull_meV_per_atom": 20, "magnetic_order": "none"}, "notes_on_the_results": {"notes": ["At Ag, Sn and Te, a coarser mesh of k-points may change the gradient by up to a quarter, or by 0.04 × 10²¹ V/m² where it is small."]}, "run_times": {"this_property": ["r²SCAN+rVV10 single point with electric field gradients (8 atoms, 1,600 k-points): 4.4 min on 4 vCPUs (Intel Xeon).", "r²SCAN+rVV10 single point with electric field gradients on a coarser k-mesh as a check (8 atoms, 800 k-points): 2.5 min on 4 vCPUs (Intel Xeon).", "Together these used 27 vCPU-minutes."]}}